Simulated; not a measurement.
{"formula": "La3Rh4Ga2", "space_group": "C2/m", "property": "orbital make-up of the electronic states", "method": {"name": "r²SCAN, with Löwdin's projections of the states", "program": "our DFT code", "known_error": "In our tests on 61 crystals, our DFT code and VASP agreed within 0.05 eV on a centre and 1 point on a share nine times in ten, but another choice of orbitals often changes a share by 10 to 60% of itself, and typically moves a centre by 0.1 eV, or by 0.3 for an early metal's d and 0.7 for a metal's p."}, "notes": ["Our DFT code projects the states on free atoms' orbitals, made orthogonal by Löwdin's method, and our own script averages over energy, so counts and shares are approximate.", "A shell's centre is the mean energy of the middle 80% of its filled states, over all its element's atoms, and its marks are the means around their 10% and 90% points. Its count includes its share of the bonds, so a formally empty shell has one too.", "Energies are from the Fermi level, and states are counted down to −12 eV, or −17 for La 5d, Ga 4s and Ga 4p. A shell may have gaps between its marks, so its centre is a mean and needn't be a level. Weight in a distant band can pull a mark far out, and the centre too.", "Densities of states are of both spins, and are converged to about 5%, except beside narrow peaks and in dips. Those at the Fermi level are averaged over about 0.1 eV, so beside a steep edge they take in its tail.", "The rest of the states lies in shells that aren't named, such as most elements' outer s, or in no orbital, as between the atoms. Most metals' empty p shells aren't projected on, so their neighbours' counts and shares take in part of that weight.", "The d shell of La is wide enough to take in part of the neighbours' states, so its weight in the filled states and at the Fermi level can be too high.", "The f shell of La is empty in the free atom, so its count is mixed in from other states, and its weight in the filled states and at the Fermi level depends much on the projection."], "values": {"filled_shells": {"La 5d": {"electrons_per_atom": 2.0, "centre_eV": -2.36, "lower_mark_eV": -5.2, "upper_mark_eV": -0.4}, "La 4f": {"electrons_per_atom": 0.2, "centre_eV": -1.83, "lower_mark_eV": -3.5, "upper_mark_eV": -0.4}, "Rh 4d": {"electrons_per_atom": 8.4, "centre_eV": -2.38, "lower_mark_eV": -3.8, "upper_mark_eV": -1.1}, "Ga 4s": {"electrons_per_atom": 1.2, "centre_eV": -6.94, "lower_mark_eV": -7.7, "upper_mark_eV": -3.0}, "Ga 4p": {"electrons_per_atom": 2.0, "centre_eV": -2.79, "lower_mark_eV": -4.3, "upper_mark_eV": -0.4}}, "states_at_the_fermi_level_per_eV_per_atom": 0.56, "mean_states_per_eV_per_atom_in_ranges_from_the_fermi_level": {"−1.5 to 0 eV": 0.84, "−0.3 to 0 eV": 0.57, "0 to 0.3 eV": 0.62, "0 to 1.5 eV": 0.71}, "shares_at_the_fermi_level_percent": {"La 5d": 35, "Rh 4d": 27, "Ga 4p": 19, "La 4f": 4, "Ga 4s": 2, "the rest": 13}, "states_at_the_fermi_level_per_eV_per_atom_of_its_element": {"La 5d": 0.6, "La 4f": 0.064, "Rh 4d": 0.33, "Ga 4s": 0.045, "Ga 4p": 0.49}}, "structure": {"cell": {"a": 10.425, "b": 4.234, "c": 8.68, "beta": 97.29}, "sites": [["La", "2a", 0, 0, 0], ["La", "4i", 0.3795, 0, 0.6206], ["Rh", "4i", 0.0948, 0, 0.6389], ["Rh", "4i", 0.2843, 0, 0.9098], ["Ga", "4i", 0.3183, 0, 0.2104]], "relaxed_in": "r²SCAN", "starting_structure": "a calculated one from the Alexandria database"}, "ground_state": {"method": "r²SCAN", "program": "our DFT code", "energy_above_hull_meV_per_atom": 41, "magnetic_order": "none"}, "notes_on_the_results": {"notes": ["Within 1.5 eV of the Fermi level the density of states, per eV and atom and averaged over about 0.1 eV, is highest (1.78) at −1.30 eV. Within 1.5 eV of the Fermi level it is lowest (0.45) at −0.65 eV."]}, "run_times": {"this_property": ["Our DFT code, r²SCAN single point with density of states (9 atoms, 324 k-points, 2,312-point k-mesh for the density of states): 48 s on 16 vCPUs (AMD EPYC)."]}}